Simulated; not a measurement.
{"formula": "MgH2Cl2", "space_group": "C2/m", "property": "orbital make-up of the electronic states", "method": {"name": "r²SCAN+rVV10, with Löwdin's projections of the states", "program": "our DFT code", "known_error": "In our tests on 61 crystals, our DFT code and VASP agreed within 0.05 eV on a centre and 1 point on a share nine times in ten, but another choice of orbitals often changes a share by 10 to 60% of itself, and typically moves a centre by 0.1 eV, or by 0.3 for an early metal's d and 0.7 for a metal's p."}, "notes": ["Our DFT code projects the states on free atoms' orbitals, made orthogonal by Löwdin's method, and our own script averages over energy, so counts and shares are approximate.", "A shell's centre is the mean energy of the middle 80% of its filled states, over all its element's atoms, and its marks are the means around their 10% and 90% points. Its count includes its share of the bonds, so a formally empty shell has one too.", "Energies are from the valence-band top, and states are counted down to −12 eV, or −17 for Cl 3p. A shell may have gaps between its marks, so its centre is a mean and needn't be a level. Weight in a distant band can pull a mark far out, and the centre too.", "The shares of the highest filled and the lowest empty state are means over any states that are degenerate with them. Those within 0.3 eV can differ, since a flatter band nearby can outweigh that state.", "The remaining notes are on the crystal's structure and ground state.", "The gap in r²SCAN+rVV10 is typically 20 to 30% too narrow, by our tests."], "caution": "Some of these results are doubtful; see the notes after them.", "structure": {"cell": {"a": 6.267, "b": 3.621, "c": 8.261, "beta": 90.77}, "sites": [["Mg", "2a", 0, 0, 0], ["H", "4i", 0.056, 0, 0.5156], ["Cl", "4i", 0.3305, 0, 0.8341]], "relaxed_in": "r²SCAN+rVV10", "starting_structure": "a calculated one from the Alexandria database"}, "values": {"filled_shells": {"H 1s": {"electrons_per_atom": 1.0, "centre_eV": -2.33, "lower_mark_eV": -2.8, "upper_mark_eV": -1.8}, "Cl 3p": {"electrons_per_atom": 5.7, "centre_eV": -1.17, "lower_mark_eV": -2.7, "upper_mark_eV": -0.2}}, "shares_within_0.3_eV_of_the_valence_band_top_percent": {"Cl 3p": 98, "H 1s": 1, "the rest": 1}, "shares_within_0.3_eV_of_the_conduction_band_bottom_percent": {"Cl 3p": 11, "H 1s": 1, "the rest": 88}, "shares_of_the_highest_filled_state_percent": {"Cl 3p": 99, "the rest": 1}, "shares_of_the_lowest_empty_state_percent": {"Cl 3p": 9, "H 1s": 2, "the rest": 89}}, "ground_state": {"method": "r²SCAN+rVV10", "program": "our DFT code", "energy_above_hull_meV_per_atom": 8, "magnetic_order": "none"}, "notes_on_the_results": {"notes": ["The rest of the states lies in shells that aren't named, such as most elements' outer s, or in no orbital, as between the atoms. At the conduction-band bottom it is so large that the named shells are a poor description. Most metals' empty p shells aren't projected on, so their neighbours' counts and shares take in part of that weight."]}, "run_times": {"this_property": ["Our DFT code, r²SCAN+rVV10 single point with density of states (5 atoms, 192 k-points, 2,268-point k-mesh for the density of states): 4 s on 16 vCPUs (AMD EPYC)."]}}